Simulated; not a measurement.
{"formula": "La2Ni4GaAs3", "space_group": "P-4m2", "property": "optical response and colour of a metal", "method": {"name": "r²SCAN", "program": "dft", "known_error": "In our tests on 21 metals, its reflectance near 633 nm missed the measured one by 4 percentage points in the median, but by 19 to 28 in copper, TiN and AuAl₂, and in an earlier test by 38 in VN."}, "notes": ["The spectrum is that of independent particles, without local fields or spin–orbit coupling. The free electrons' damping isn't calculated, but taken as 0.1 eV. The transitions between bands are smeared by 0.1 eV, and their lifetimes, which would smooth peaks and dips, are left out.", "A reflectance is a flat surface's at normal incidence, and the colour is that of its mirror reflection in daylight. They and ε are means over polarisations. The film is free-standing and has that mean ε, and the sunlight is AM1.5G. The sphere is far smaller than the wavelength, and a value for a range is a mean over photon energy. The dip is the lowest clear local minimum from 390 to 750 nm, and its place is only rough.", "r²SCAN misplaces the f levels of La, so the transitions from or to them are unreliable.", "The lowest plasmon is taken as the first energy at which ε₁ rises through zero with an ε₂ under 2, or under 5 if that zero is sharp. The strongest peak of energy loss can lie far higher. Over 8 eV ε₁ often grazes zero, so the plasmon can be many eV wide, and another zero could have counted. Its energy hasn't been tested against measurement."], "values": {"unscreened_plasma_energy_of_free_electrons_eV": 3.91, "least_unscreened_plasma_energy_over_polarisations_eV": 3.06, "polarisation_of_plasmon_and_onset": "across c", "lowest_plasmon_eV": 15.43, "interband_onset_eV": null, "reflectance_percent": {"450 nm": 41, "550 nm": 45, "633 nm": 42, "650 nm": 40}, "permittivity_at_633_nm": {"ε1": 5.0, "ε2": 14}, "dip_in_reflectance": {"wavelength_nm": 670, "reflectance_percent": 39}, "interband_ε2": {"0.5 eV": 48, "0.75 eV": 29, "1 eV": 19, "1.25 eV": 18, "1.5 eV": 16, "2 eV": 14, "3 eV": 10, "5 eV": 8.6}, "colour_CIELAB": {"L*": 73, "a*": -1, "b*": 4, "C*": 4}, "sunlight_absorbed_by_an_opaque_piece_percent": 48, "daylight_through_a_10_nm_film_percent": 33, "width_of_hyperbolic_range_eV": 0.0, "absorption_of_a_small_sphere_in_water_um2_per_um3": {"400 to 700 nm": 17, "700 to 1350 nm": 8.8}, "mean_interband_ε2_from_800_to_2500_nm": 23}, "structure": {"cell": {"a": 4.173, "c": 9.714}, "sites": [["La", "2g", 0, 0.5, 0.245], ["Ni", "1a", 0, 0, 0], ["Ni", "1b", 0.5, 0.5, 0], ["Ni", "2g", 0, 0.5, 0.6242], ["Ga", "1c", 0.5, 0.5, 0.5], ["As", "1d", 0, 0, 0.5], ["As", "2g", 0, 0.5, 0.8719]], "relaxed_in": "r²SCAN", "starting_structure": "a calculated one from the Alexandria database"}, "ground_state": {"method": "r²SCAN", "program": "dft", "energy_above_hull_meV_per_atom": 50, "magnetic_order": "none"}, "notes_on_the_results": {"notes": ["The free electrons' plasma energy is 3.91 eV (4.3 across c and 3.1 along c). The plasmon is given for light polarised across c, where the crystal conducts best. That polarisation's ε₁ first rises through zero at 1.71 eV, but with an ε₂ of 13 that is too damped to count as a plasmon. The lowest zero that is sharp, or has little loss, is the plasmon at 15.43 eV.", "Up to 8 eV, the mean ε₂ of the transitions between bands has local peaks of 15 at 2.1 eV, 12 at 4.4 eV and 10 at 6.1 eV. For light polarised across c, the ε₂ of the transitions between bands is already over 1 at 0.3 eV, the lowest energy that is looked at, so no onset is given. A clear window, in which it stays under 1 just above the plasmon, is looked for only where the plasmon lies under 5 eV.", "At 633 nm, by axis, ε is 4.4 + 16i across c and 6.1 + 9.3i along c. Depending on the polarisation, it reflects 46% across c and 35% along c, a contrast of 11 points.", "Between 0.5 and 5 eV, a small sphere of it in water absorbs with its most prominent peak at 1.69 eV, where its cross-section for each volume is 15 μm² per μm³ and ε is −0.31 + 8.2i for the polarisation that absorbs most. By 5 eV that cross-section has risen further, to 52. The sphere's plasmon needs ε₁ near −3.5 and a small ε₂.", "From 4.88 eV to 5.11 eV, ε₁ is negative for one polarisation and positive for another, and that is the widest of several such stretches. But to count as hyperbolic it has to be larger in size than ε₂ in both, and no such range is 0.05 eV wide. Within that stretch it comes nearest at 5.00 eV, where ε is −0.30 + 9.0i across c and 0.91 + 7.7i along c."]}, "run_times": {"this_property": ["r²SCAN single point with independent-particle optics (10 atoms, 384 k-points, 192-point k-mesh for the optics, 173 bands, k·p interpolation between the k-points): 3.4 min on 4 vCPUs (AMD EPYC)."]}}